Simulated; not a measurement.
{"formula": "YPbH", "space_group": "P-6m2", "property": "relaxed structure and formation energy", "method": {"name": "r²SCAN", "program": "our DFT code", "known_error": "On compounds other than oxides and halides in our tests, it missed measured formation enthalpies by 0.06 eV per atom and volumes by 1.6% on average. Its competing phases and elements may have used any of our builds. Put on one zero, their energies agreed within 0.13 meV per atom in nine of ten, but about one magnetic run in fifty ended in another state."}, "notes": ["A learned potential took the relaxation's first steps, and DFT finished it. No distortion of lower symmetry was looked for, except any that an order of spins or orbitals brings, so the crystal may be unstable against one.", "The values with spin–orbit coupling rest on a further run, with no atom moved. All the others leave it out. In our tests on six compounds, our DFT code and VASP differed by 0.01 eV per atom on average in the coupling's effect on the formation energy.", "The hull is built from a list of measured and predicted phases of these elements, in the same method. Most of those were relaxed by a learned potential and then loosely by DFT, which in a few left the potential's cell as it was.", "In our tests the cohesive energies of 22 transition metals missed by 0.4 eV per atom on average, and a compound carries its elements' errors in proportion.", "Without spin–orbit coupling, which lowers free atoms of Tl, Pb, Bi and Po, the cohesive energy is too high.", "The states at the Fermi level are averaged over about 0.1 eV.", "The formation energy leaves out zero-point energy, which matters with so much hydrogen.", "The formation energy is relative to hcp Y (ferromagnetic in r²SCAN, unlike the real metal; the moments lower that metal by about 40 meV per Y atom), fcc Pb and H₂ molecules.", "Our list of phases has no other structure of this formula, so none was compared."], "values": {"formation_energy_eV_per_atom": -0.663, "energy_above_hull_meV_per_atom": 0, "cohesive_energy_eV_per_atom": 3.75, "band_gap_eV": 0.0, "states_at_fermi_level_per_eV_per_atom": 0.22, "unenhanced_sommerfeld_coefficient_mJ_per_K2_per_mol_of_atoms": 0.52, "density_g_per_cm3": 8.15, "volume_Å3_per_atom": 20.18, "magnetic_order": "none", "formation_energy_with_spin_orbit_eV_per_atom": -0.681, "band_gap_with_spin_orbit_eV": 0.0, "states_at_fermi_level_with_spin_orbit_per_eV_per_atom": 0.23, "dimensions_of_bonding": 3, "is_polar": false, "nearest_neighbours_Å": {"Y–H": 2.13, "Y–Pb": 3.34}, "neighbours": {"Y": "3 H at 2.13 Å, 6 Pb at 3.34 Å and 6 Y at 3.68 Å", "Pb": "6 Y at 3.34 Å and 6 Pb at 3.68 Å", "H": "3 Y at 2.13 Å [HY₃ trigonal plane]"}, "lowest_mixture_of_other_formulas": [{"formula": "YH2", "space_group": "Fm-3m", "share_of_atoms": 0.5, "formation_energy_eV_per_atom": -0.799, "structure_is_from": "the Materials Project"}, {"formula": "YPb2", "space_group": "Cmcm", "share_of_atoms": 0.5, "formation_energy_eV_per_atom": -0.511, "structure_is_from": "the Materials Project"}], "energy_above_that_mixture_meV_per_atom": -8}, "structure": {"cell": {"a": 3.683, "c": 5.152}, "sites": [["Y", "1a", 0, 0, 0], ["Pb", "1d", "1/3", "2/3", 0.5], ["H", "1e", "2/3", "1/3", 0]], "relaxed_in": "r²SCAN", "before_relaxation": {"source": "a calculated one from the Alexandria database", "space_group": "P-6m2", "cell": {"a": 3.676, "c": 5.191}, "sites": [["Y", "1a", 0, 0, 0], ["Pb", "1d", "1/3", "2/3", 0.5], ["H", "1e", "2/3", "1/3", 0]]}}, "notes_on_the_results": {"notes": ["Through its 3 H, Y shares corners with 6 Y (Y–H–Y 120°). That count leaves out Pb.", "The relaxed crystal is itself among the listed phases, one from Alexandria.", "No lower state came from starting with parallel spins."]}, "run_times": {"relaxation_and_ground_state": ["The learned potential PET-MAD, first guess at the structure, which DFT may not use (3 atoms): 12 s on 4 vCPUs (AMD EPYC).", "Our DFT code, r²SCAN single point, 4 runs (3 atoms): from 5 s (700 k-points, light settings) to 8 s (700 k-points, spin-polarised, light settings) on 4 vCPUs (Intel Xeon), summing to 26 s.", "Our DFT code, r²SCAN relaxation (3 atoms, 700 k-points, 5 steps): 4 s on 4 vCPUs (AMD EPYC).", "Our DFT code, r²SCAN relaxation (3 atoms, 4,212 k-points, 5 steps): 5 s on 16 vCPUs (AMD EPYC).", "Our DFT code, r²SCAN single point with band energies (3 atoms, 968 k-points, bands at 273 k-points): 11 s on 4 vCPUs (Intel Xeon).", "Our DFT code, r²SCAN single point with density of states (3 atoms, 2,816 k-points): 8 s on 4 vCPUs (AMD EPYC).", "Our DFT code, r²SCAN+SOC single point with density of states (3 atoms, 2,816 k-points): 12 s on 16 vCPUs (Intel Xeon).", "Together these used 8.6 vCPU-minutes."]}}